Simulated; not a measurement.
{"formula": "KBiCd2F8", "space_group": "Pmmm", "property": "electric field gradients and quadrupole couplings", "method": {"name": "r²SCAN", "program": "dft", "known_error": "In our tests on 74 crystals, 83 quadrupole couplings of various elements lay typically 10% from the measured ones, and within 25% four times in five, though small ones can be far off."}, "notes": ["The gradients are for atoms at rest. Vzz is the tensor's principal value of largest size. A coupling is the size of eQVzz/h, for the isotope's tabulated quadrupole moment Q (Stone, IAEA, INDC(NDS)-0833, 2021, and for Bi arXiv:2503.19488). A site's number counts its element's sites in the structure's order. The gradients are calculated with harder PAW data than usual, which can change the gradients at elements other than Bi by about a tenth.", "Spin–orbit coupling is left out, which can move the gradients at and beside Bi. In our tests it moved some heavy elements' by next to nothing, and Bi's in Bi₂Se₃ by over half.", "The remaining notes are on the crystal's structure and ground state.", "Without spin–orbit coupling, the gap in r²SCAN of a compound of Pb, Bi or Po can be far wider than the real one, as it is in PbTe and Bi₂Te₃.", "With spin–orbit coupling a gap in r²SCAN is usually too narrow, so it needn't be nearer the real one than the gap without."], "caution": "Some of these results are doubtful; see the notes after them.", "structure": {"cell": {"a": 3.977, "b": 5.659, "c": 7.794}, "sites": [["K", "1a", 0, 0, 0], ["Bi", "1c", 0, 0, 0.5], ["Cd", "2t", 0.5, 0.5, 0.2357], ["F", "2o", 0.5, 0.2756, 0], ["F", "2p", 0.5, 0.2433, 0.5], ["F", "4u", 0, 0.2681, 0.2749]], "relaxed_in": "r²SCAN", "starting_structure": "a calculated one from the Alexandria database"}, "values": {"sites": {"K": {"Vzz_1e21_V_per_m2": 2.0, "asymmetry": 0.11, "isotope": "39K", "quadrupole_coupling_size_MHz": 2.92, "highest_NQR_line_MHz": 1.46}, "Bi": {"Vzz_1e21_V_per_m2": 15.7, "asymmetry": 0.14, "Vzz_axis": "along a", "isotope": "209Bi", "quadrupole_coupling_size_MHz": 160, "highest_NQR_line_MHz": 26.6}, "Cd": {"Vzz_1e21_V_per_m2": -2.91, "asymmetry": 0.6}, "F1": {"Vzz_1e21_V_per_m2": 6.69, "asymmetry": 0.5}, "F2": {"Vzz_1e21_V_per_m2": -1.51, "asymmetry": 0.95}, "F3": {"Vzz_1e21_V_per_m2": -5.34, "asymmetry": 0.5}}}, "ground_state": {"method": "r²SCAN", "program": "dft", "energy_above_hull_meV_per_atom": 60, "magnetic_order": "none"}, "notes_on_the_results": {"notes": ["By Löwdin's projections, Bi's p orbital along the axis of Vzz holds 0.41 electrons, and the two across it 0.43 each on average. These counts move charge from anions to cations, so they compare only between sites with like neighbours, and to about 0.03 electron. In our tests an imbalance of under 0.2 electron followed the gradient poorly.", "Where the asymmetry is near 1, Vzz's sign and axis say little."]}, "run_times": {"this_property": ["r²SCAN single point with electric field gradients (12 atoms, 210 k-points, 800 eV cutoff): 49 s on 4 vCPUs (Intel Xeon).", "r²SCAN single point (12 atoms, 210 k-points): 27 s on 4 vCPUs (Intel Xeon).", "Together these used 5.1 vCPU-minutes."]}}